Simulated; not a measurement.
{"what": "Decomposition of Cu(acac)2 in the gas", "formula": "CuC10H14O4", "abbreviations": {"acac": "acetylacetonate, C5H7O2"}, "about": "The first step by which one uncharged molecule falls into two, in the gas, which competes with atomic layer deposition. Routes of several steps, chains of radicals, reactions between molecules and those on surfaces weren't searched, and any of them can be far faster. The molecule is a precursor, a co-reactant or a possible by-product of a cycle that deposits a conductor, and may never have been made. Formulas show which atoms are joined, and no multiple bonds.", "method": {"program": "Our DFT code, in Gaussian basis sets, with all electrons and scalar relativity (X2C), but for the values that are marked as in plane waves.", "search": "The learned potential OrbMol-v2 searched each species' shapes, conformers and spins. It also ranked the breaking of every bond outside a ring, and the usual eliminations, in which an atom or group moves through a ring of up to six to another that then leaves. It sought the saddles of up to six with low products. DFT followed the loss of each ligand from a metal, and what the potential found likeliest of the rest. Retro-ene steps, those that break two bonds of a ring, and most within one alkyl group weren't searched.", "structures": "The lowest few forms of each low spin, and the saddles, were relaxed in PBE0-D3(BJ), which also gave the harmonic vibrations. That used x2c-TZVPPall on C and H, and the energies' basis on other atoms.", "energies": "Single points on those structures, each with a search for lower electronic states, in x2c-TZVPPall (quadruple zeta from K on) with added diffuse functions, and with no counterpoise correction. Open shells are unrestricted, and so is a singlet where that lowers it. Each species has the spin that is lowest in ωB97M-V, which is the main method, and a saddle has the molecule's. ωB97M(2) is a double hybrid, which can fail badly for a partly filled d shell.", "ωB97M-V in PySCF": "A repeat in a second code, PySCF, on the same structures, in def2-TZVPPD, which has core potentials beyond Kr and otherwise no relativity.", "plane_waves": "Four functionals that are used on metals' surfaces are shown for comparison, and enter no rate. They are PAW single points on the same structures and spins, with 10 Å or more between periodic images, and cutoffs centred on 510 or 570 eV. RPBE has no dispersion, and optB88-vdW is close kin to rev-vdW-DF2, so their agreement shows little.", "thermal_terms": "An ideal gas of rigid rotors with unscaled harmonic vibrations, in one conformer. The entropy of modes under about 100 cm⁻¹ is damped by Grimme's formula. All the methods share these terms, and the spin–orbit shift.", "charges_and_bond_orders": "Intrinsic charges come from our DFT code's own form of intrinsic atomic orbitals, and bond orders are Wiberg–Mayer indices in similar orbitals.", "rates": "A channel with a saddle has transition-state theory's rate, with no tunnelling. One without is a rough ceiling, as no path was calculated: the equilibrium constant, times the rate at which its products would rejoin at every collision of hard spheres 5 Å across. That ceiling and kT/h cap every channel. A barrier to rejoining, a change of spin or the need to line up can make the real rate lower by powers of ten. Each is then slowed to 100 Pa of N2 by Lindemann and Hinshelwood's formula, with strong collisions and harmonic states. They're forward rates alone, and an error of 10 kJ/mol changes one 8-fold at 300 °C. The shared entropies' error can be tenfold too, and isn't in the spread."}, "check_against_measurements": "On 30 measured transition metals' bond enthalpies (nearly all to F, Cl or methyl, and none of them to Zr or Hf), ωB97M-V is off by a mean of 18 kJ/mol (4.8%), and passes the marks that were set beforehand. A check on 9 measured activation energies (of β-hydride elimination from alkyls of B, Al and Ga, and of the decay of SiH4, Si2H6 and GeH4) missed its marks, as only 5 gave a saddle in PBE0. With ωB97M-V added for such saddles, 9 of the same cases give one, and ωB97M-V is off by a mean of 10 kJ/mol (6.3%), and most on Si2H6, whose saddle lies under its products. Its changes between like molecules are 83% off, and too few are clear for a verdict. On 36 measured main-group bond enthalpies (nearly all to H, halogens or alkyls, and none of them to Ga or In), ωB97M-V is off by a mean of 10 kJ/mol (3.1%), and passes the marks that were set beforehand. Those had too few cases like this molecule's fastest channel to check it. Against 5 measured rates of silanes' and aluminium alkyls' eliminations at high pressure, the rates were off by a mean factor of 18.1 in ωB97M-V, 19.8 in PBE0-D3(BJ) and 86.0 in r²SCAN-D4. As free-energy barriers, in ωB97M-V, 8 differences between them of over 0.2 eV (0.68 on average) were 29% off, and 100% had the right sign. So ωB97M-V missed our pass mark (tenfold, with differences under 50% off and 85% right in sign). No transition metal's rate was checked, nor the slowing at low pressure.", "searched": {"starts_of_the_molecule": 36, "channels_ranked_by_the_learned_potential": 8, "saddles_sought": 1, "saddles_that_it_found": 1}, "channels": [{"reaction": "Cu(acac)2 → Cu(acac) + acac", "how": "a ligand leaves the metal", "products_less_the_molecule": {"enthalpy_at_298_K_kJ_per_mol": {"ωB97M-V": 292.8, "PBE0-D3(BJ)": 305.1, "r²SCAN-D4": 331.1, "ωB97M(2)": 273.1, "ωB97M-V in PySCF": 276.9}, "agreement": "They agree on its sign, and span 58 kJ/mol, or 20% of ωB97M-V's.", "the_same_in_plane_waves": {"rev-vdW-DF2": 288.9, "r²SCAN+rVV10": 334.8, "optB88-vdW": 289.8, "RPBE": 244.6}, "PBE0-D3(BJ)_entropy_at_298_K_and_1_bar_J_per_mol_K": 205}, "ceiling_on_the_forward_rate_at_300_°C": {"log10_per_s_in_100_Pa_of_N2": {"ωB97M-V": -6.1, "PBE0-D3(BJ)": -7.2, "r²SCAN-D4": -9.6, "ωB97M(2)": -4.3}, "in_ωB97M-V": {"at_high_pressure": {"log10_per_s": -6.1, "Arrhenius_energy_kJ_per_mol": 293, "log10_of_the_prefactor_per_s": 20.6}, "log10_of_the_share_of_10_Pa_of_this_reactant_that_this_step_alone_would_split_at_equilibrium": -5.9}}}, {"reaction": "Cu(acac)2 → Cu(acac)(CH3) + CH3C(O)CHCO", "how": "C moves from C to Cu, in a form in which a ligand has partly or wholly let go of the metal", "products_less_the_molecule": {"enthalpy_at_298_K_kJ_per_mol": {"ωB97M-V": 258.8, "PBE0-D3(BJ)": 264.3, "r²SCAN-D4": 259.1, "ωB97M(2)": 254.2, "ωB97M-V in PySCF": 262.7}, "agreement": "They agree on its sign, and span 10 kJ/mol, or 4% of ωB97M-V's.", "the_same_in_plane_waves": {"rev-vdW-DF2": 230.8, "r²SCAN+rVV10": 262.2, "optB88-vdW": 231.9, "RPBE": 177.0}, "PBE0-D3(BJ)_entropy_at_298_K_and_1_bar_J_per_mol_K": 224}, "saddle": {"notes": "It's the lowest of 24 tries with the learned potential, refined in PBE0-D3(BJ). It was followed downhill to both sides in PBE0-D3(BJ). At the saddle these bonds of the molecule are already open: Cu–O (3.08 Å). So it may join an isomer of the molecule to a complex of the products. The opening's own barrier wasn't calculated, which makes the rate a ceiling for this route, and another molecule's saddle may be of another kind. In ωB97M-V's enthalpy it lies below the separate products.", "over_the_molecule": {"enthalpy_at_298_K_kJ_per_mol": {"ωB97M-V": 231.9, "PBE0-D3(BJ)": 234.3, "r²SCAN-D4": 203.4, "ωB97M(2)": 217.1, "ωB97M-V in PySCF": 232.4}, "agreement": "They agree on its sign, and span 31 kJ/mol, or 13% of ωB97M-V's.", "the_same_in_plane_waves": {"rev-vdW-DF2": 185.6, "r²SCAN+rVV10": 204.1, "optB88-vdW": 182.1, "RPBE": 182.9}, "PBE0-D3(BJ)_entropy_at_298_K_and_1_bar_J_per_mol_K": 23}, "in_PBE0-D3(BJ)": {"imaginary_wavenumber_cm⁻¹": 75, "breaking": [{"bond": "C–C", "length_Å": 2.673, "PBE0_order": 0.15}, {"bond": "Cu–O", "length_Å": 2.0, "PBE0_order": 0.22}], "forming": [{"bond": "Cu–C", "length_Å": 1.971, "PBE0_order": 0.55}], "atoms_Å": "Cu 0.000 0.000 0.000; C 0.845 -0.061 1.779; H 1.871 -0.258 1.451; H 0.799 0.922 2.246; H 0.551 -0.840 2.482; C -1.828 -0.080 1.764; O -1.987 1.006 2.120; C -2.111 -1.389 1.583; H -2.987 -1.726 2.126; C -1.367 -2.291 0.775; C -1.749 -3.738 0.818; H -1.120 -4.238 1.560; H -1.556 -4.195 -0.150; H -2.790 -3.880 1.105; O -0.416 -1.955 0.056; C 1.296 3.752 -1.422; H 2.360 3.518 -1.496; H 1.154 4.304 -0.491; H 1.002 4.376 -2.263; C 0.517 2.471 -1.355; O 0.824 1.706 -0.397; C -0.463 2.219 -2.319; H -0.628 2.968 -3.079; C -1.230 1.053 -2.369; C -2.244 0.888 -3.463; H -2.005 -0.008 -4.038; H -2.281 1.747 -4.130; H -3.228 0.731 -3.017; O -1.145 0.087 -1.559"}}, "ceiling_on_the_forward_rate_at_300_°C": {"log10_per_s_in_100_Pa_of_N2": {"ωB97M-V": -6.8, "PBE0-D3(BJ)": -7.0, "r²SCAN-D4": -4.2, "ωB97M(2)": -5.5}, "in_ωB97M-V": {"at_high_pressure": {"log10_per_s": -6.8, "Arrhenius_energy_kJ_per_mol": 238, "log10_of_the_prefactor_per_s": 14.9}, "log10_of_the_share_of_10_Pa_of_this_reactant_that_this_step_alone_would_split_at_equilibrium": -3.9}}}, {"reaction": "Cu(acac)2 → Cu(CH3C(O)CHCO)(acac) + CH3", "how": "a covalent bond breaks", "products_less_the_molecule": {"enthalpy_at_298_K_kJ_per_mol": {"ωB97M-V": 323.3, "PBE0-D3(BJ)": 323.3, "r²SCAN-D4": 292.0, "ωB97M(2)": 265.3, "ωB97M-V in PySCF": 320.2}, "agreement": "They agree on its sign, and span 58 kJ/mol, or 18% of ωB97M-V's.", "the_same_in_plane_waves": {"rev-vdW-DF2": 274.4, "r²SCAN+rVV10": 294.2, "optB88-vdW": 272.9, "RPBE": 234.7}, "PBE0-D3(BJ)_entropy_at_298_K_and_1_bar_J_per_mol_K": 184}, "ceiling_on_the_forward_rate_at_300_°C": {"log10_per_s_in_100_Pa_of_N2": {"ωB97M-V": -9.8, "PBE0-D3(BJ)": -9.8, "r²SCAN-D4": -7.0, "ωB97M(2)": -4.5}, "in_ωB97M-V": {"at_high_pressure": {"log10_per_s": -9.8, "Arrhenius_energy_kJ_per_mol": 323, "log10_of_the_prefactor_per_s": 19.6}, "log10_of_the_share_of_10_Pa_of_this_reactant_that_this_step_alone_would_split_at_equilibrium": -7.9}}}], "these_channels_together": {"conditions": "10 Pa of the vapour in 100 Pa of N2. In ωB97M-V at 300 °C the fastest is Cu(acac)2 → Cu(acac) + acac, which has only a ceiling. It's for single molecules, with no oligomer counted.", "fastest_of_them_at_300_°C": {"ωB97M-V": "Cu(acac)2 → Cu(acac) + acac", "PBE0-D3(BJ)": "Cu(acac)2 → Cu(acac)(CH3) + CH3C(O)CHCO", "r²SCAN-D4": "Cu(acac)2 → Cu(acac)(CH3) + CH3C(O)CHCO", "ωB97M(2)": "Cu(acac)2 → Cu(acac) + acac"}, "log10_of_the_ceiling_on_the_forward_rate_per_s": {"100 °C": {"ωB97M-V": -18.4, "PBE0-D3(BJ)": -18.7, "r²SCAN-D4": -14.8, "ωB97M(2)": -16.2}, "200 °C": {"ωB97M-V": -11.2, "PBE0-D3(BJ)": -11.6, "r²SCAN-D4": -8.2, "ωB97M(2)": -9.2}, "300 °C": {"ωB97M-V": -6.0, "PBE0-D3(BJ)": -6.8, "r²SCAN-D4": -4.2, "ωB97M(2)": -4.1}, "400 °C": {"ωB97M-V": -2.1, "PBE0-D3(BJ)": -3.0, "r²SCAN-D4": -1.4, "ωB97M(2)": -0.4}}, "spread_across_methods_in_powers_of_ten": {"100 °C": 3.9, "200 °C": 3.4, "300 °C": 2.7, "400 °C": 2.6}, "°C_at_which_the_ceiling_on_the_forward_rate_reaches_0.01_per_s": {"ωB97M-V": 405, "PBE0-D3(BJ)": 430, "r²SCAN-D4": 375, "ωB97M(2)": 355}, "°C_at_which_Cu(acac)2 → Cu(acac) + acac_alone_would_split_1%_of_10_Pa_of_its_reactant_at_equilibrium": {"ωB97M-V": 530, "PBE0-D3(BJ)": 565, "r²SCAN-D4": 635, "ωB97M(2)": 475}}, "species": [{"species": "Cu(acac)2", "spin_in_ωB97M-V": "doublet", "spins_relaxed_in_DFT": ["doublet"], "in_PBE0-D3(BJ)": {"ligands": [{"ligand": "acac", "count": 2, "distances_Å": {"Cu–O": [1.911, 1.911]}, "summed_bond_order": 0.58, "intrinsic_charge_e": -0.64}], "centre's_charge_e": {"intrinsic": 1.28, "Bader": 1.25}, "dipole_moment_D": 0.0, "highest_filled_level_eV": -6.42, "orbital_gap_eV": 4.83, "zero_point_energy_kJ_per_mol": 594.1, "entropy_at_298_K_J_per_mol_K": 558, "atoms_Å": "Cu 0.000 0.000 0.000; C 1.400 -0.663 3.899; H 2.462 -0.521 3.687; H 1.034 0.269 4.334; H 1.277 -1.473 4.615; C 0.674 -0.919 2.612; O 0.785 -0.008 1.742; C -0.052 -2.101 2.456; H -0.067 -2.804 3.276; C -0.758 -2.423 1.295; C -1.506 -3.721 1.222; H -1.418 -4.304 2.136; H -1.128 -4.302 0.379; H -2.559 -3.514 1.021; O -0.832 -1.701 0.260; C 1.595 3.669 -1.264; H 2.646 3.425 -1.097; H 1.265 4.262 -0.409; H 1.498 4.258 -2.174; C 0.800 2.399 -1.315; O 0.876 1.675 -0.281; C 0.052 2.102 -2.456; H 0.067 2.805 -3.275; C -0.716 0.943 -2.592; C -1.488 0.714 -3.857; H -1.164 -0.227 -4.306; H -1.361 1.522 -4.575; H -2.546 0.604 -3.614; O -0.829 0.034 -1.721"}}, {"species": "Cu(acac)", "spin_in_ωB97M-V": "singlet", "spins_relaxed_in_DFT": ["singlet"], "in_PBE0-D3(BJ)": {"ligands": [{"ligand": "acac", "count": 1, "distances_Å": {"Cu–O": [1.877, 1.878]}, "summed_bond_order": 0.6, "intrinsic_charge_e": -0.72}], "centre's_charge_e": {"intrinsic": 0.71, "Bader": 0.69}, "atoms_Å": "Cu 0.000 0.000 0.000; C -0.958 -3.335 2.028; H -1.030 -2.955 3.049; H -1.978 -3.501 1.677; H -0.417 -4.278 2.032; C -0.309 -2.291 1.164; O -0.942 -1.187 1.109; C 0.901 -2.627 0.523; H 1.245 -3.632 0.722; C 1.743 -1.884 -0.329; C 2.984 -2.554 -0.846; H 2.964 -2.545 -1.938; H 3.091 -3.578 -0.495; H 3.855 -1.973 -0.538; O 1.588 -0.685 -0.730"}}, {"species": "acac", "spin_in_ωB97M-V": "doublet", "in_PBE0-D3(BJ)": {"bond_lengths_Å": {"C–H": [1.08, 1.09], "C–C": [1.46, 1.5], "C–O": [1.22]}, "atoms_Å": "C 0.000 0.000 0.000; H -0.935 0.480 0.280; H 0.037 -1.022 0.381; H 0.848 0.515 0.453; C 0.118 0.008 -1.492; O -0.749 0.499 -2.202; C 1.276 -0.571 -2.166; H 1.235 -0.497 -3.248; C 2.431 -1.211 -1.556; C 3.485 -1.723 -2.500; H 3.055 -2.457 -3.186; H 4.295 -2.178 -1.937; H 3.875 -0.906 -3.112; O 2.542 -1.328 -0.346"}}, {"species": "Cu(CH3C(O)CHCO)(acac)", "spin_in_ωB97M-V": "singlet", "spins_relaxed_in_DFT": ["singlet", "triplet"], "in_PBE0-D3(BJ)": {"ligands": [{"ligand": "acac", "count": 1, "distances_Å": {"Cu–O": [1.891, 1.934]}, "summed_bond_order": 0.47, "intrinsic_charge_e": -0.7}, {"ligand": "CH3C(O)CHCO", "count": 1, "distances_Å": {"Cu–C": [1.966, 1.968]}, "summed_bond_order": 0.69, "intrinsic_charge_e": -0.22}], "centre's_charge_e": {"intrinsic": 0.92, "Bader": 0.78}, "atoms_Å": "Cu 0.000 0.000 0.000; C 4.152 -0.013 0.168; H 4.919 -0.147 -0.592; H 4.268 -0.776 0.941; H 4.285 0.955 0.654; C 2.763 -0.093 -0.393; O 1.834 0.060 0.458; C 2.597 -0.322 -1.761; H 3.493 -0.431 -2.354; C 1.369 -0.421 -2.430; C 1.367 -0.670 -3.910; H 0.821 -1.593 -4.114; H 2.370 -0.743 -4.325; H 0.825 0.137 -4.406; O 0.229 -0.319 -1.894; C -2.060 2.551 -0.215; H -1.235 2.595 -0.931; H -2.833 3.248 -0.530; H -1.668 2.841 0.762; C -2.620 1.156 -0.208; O -3.618 0.854 -0.812; C -1.882 0.117 0.561; H -2.310 -0.881 0.558; C -1.040 0.424 1.614; O -0.689 0.752 2.675"}}, {"species": "CH3", "spin_in_ωB97M-V": "doublet", "in_PBE0-D3(BJ)": {"bond_lengths_Å": {"C–H": [1.08]}, "atoms_Å": "C 0.000 0.000 0.000; H 0.208 0.568 0.894; H -0.318 -1.029 0.076; H 0.110 0.460 -0.970"}}, {"species": "Cu(acac)(CH3)", "spin_in_ωB97M-V": "doublet", "spins_relaxed_in_DFT": ["doublet"], "in_PBE0-D3(BJ)": {"ligands": [{"ligand": "CH3", "count": 1, "distances_Å": {"Cu–C": [1.907]}, "summed_bond_order": 0.71, "intrinsic_charge_e": -0.47}, {"ligand": "acac", "count": 1, "distances_Å": {"Cu–O": [1.881, 1.917]}, "summed_bond_order": 0.57, "intrinsic_charge_e": -0.64}], "centre's_charge_e": {"intrinsic": 1.11, "Bader": 0.97}, "atoms_Å": "Cu 0.000 0.000 0.000; C 0.395 -1.862 0.112; H -0.046 -2.399 -0.734; H 1.476 -2.017 0.104; H -0.006 -2.275 1.040; C -1.152 3.933 -0.727; H -0.987 4.866 -0.192; H -0.749 4.017 -1.738; H -2.224 3.753 -0.823; C -0.517 2.762 -0.043; O -0.674 1.643 -0.620; C 0.186 2.954 1.146; H 0.248 3.960 1.535; C 0.818 1.938 1.873; C 1.541 2.289 3.139; H 2.584 1.979 3.050; H 1.495 3.353 3.364; H 1.108 1.722 3.964; O 0.847 0.710 1.566"}}, {"species": "CH3C(O)CHCO", "spin_in_ωB97M-V": "singlet", "in_PBE0-D3(BJ)": {"bond_lengths_Å": {"C–H": [1.08, 1.09], "C–C": [1.32, 1.47, 1.51], "C–O": [1.15, 1.21]}, "atoms_Å": "C 0.000 0.000 0.000; H -0.542 -0.841 -0.424; H 0.526 0.530 -0.798; H 0.750 -0.366 0.705; C -0.971 0.925 0.684; O -2.165 0.742 0.661; C -0.413 2.088 1.390; H -1.083 2.780 1.883; C 0.881 2.327 1.450; O 2.015 2.519 1.491"}}], "relaxed_again_in_plane_waves": {"method": "From the same search, relaxed in rev-vdW-DF2 with the spin held, and with vibrations by finite differences. Its entropy is harmonic, at 1 bar, with softer modes raised to 50 cm⁻¹.", "species": [{"species": "Cu(acac)2", "in_rev-vdW-DF2": {"spin": "doublet", "entropy_at_298_K_J_per_mol_K": 586, "wavenumbers_cm⁻¹_(imaginary_as_negative)": "11 35 69 71 77 77 86 97 133 144 151 152 187 193 217 248 254 278 324 402 429 434 444 546 547 553 599 648 650 661 662 765 765 924 930 932 934 1003 1003 1003 1004 1010 1014 1017 1017 1175 1179 1256 1258 1343 1343 1344 1344 1392 1405 1420 1420 1421 1421 1426 1427 1446 1452 1510 1510 1549 1564 2956 2956 2956 2956 3015 3015 3015 3015 3050 3050 3051 3051 3114 3114"}}]}, "run_times": ["search over shapes, conformers and spins, with the learned potential OrbMol-v2, 2 runs (25 to 29 atoms): 128 to 242 s each on 16 vCPUs (AMD EPYC, Intel Xeon).", "rev-vdW-DF2 relaxations and vibrations in plane waves, in our DFT code (29 atoms): 3,627 s on 16 vCPUs (AMD EPYC).", "single points in four functionals in plane waves, in our DFT code, 4 runs (25 to 29 atoms): 129 to 163 s each on 16 vCPUs (AMD EPYC).", "PBE0-D3(BJ) relaxations and vibrations, in our DFT code, 2 runs (25 to 29 atoms): 426 to 442 s each on 16 vCPUs (AMD EPYC).", "single points in four functionals, with PBE0's charges and bond orders, in our DFT code, 3 runs (25 to 29 atoms): 152 to 232 s each on 16 vCPUs (AMD EPYC).", "survey of the ways to fall apart, with the learned potential OrbMol-v2 (29 atoms): 71 s on 16 vCPUs (Intel Xeon).", "search over shapes, conformers and spins, with the learned potential OrbMol-v2, 5 runs (4 to 19 atoms): 16 to 69 s each on 4 vCPUs (AMD EPYC, Intel Xeon).", "PBE0-D3(BJ) relaxations and vibrations, in our DFT code, 2 runs (15 to 19 atoms): 94 to 223 s each on 8 vCPUs (AMD EPYC).", "single points in four functionals, with PBE0's charges and bond orders, in our DFT code, 2 runs (15 to 19 atoms): 180 to 206 s each on 8 vCPUs (AMD EPYC).", "single points in four functionals in plane waves, in our DFT code, 5 runs (4 to 19 atoms): 67 to 239 s each on 8 vCPUs (AMD EPYC).", "PBE0-D3(BJ) relaxations and vibrations, in our DFT code, 3 runs (4 to 14 atoms): 8 to 58 s each on 4 vCPUs (AMD EPYC).", "single points in four functionals, with PBE0's charges and bond orders, in our DFT code, 3 runs (4 to 14 atoms): 8 to 64 s each on 4 vCPUs (AMD EPYC).", "search for a saddle point, with the learned potential OrbMol-v2 (29 atoms): 342 s on 16 vCPUs (Intel Xeon).", "PBE0-D3(BJ) saddle search and vibrations, in our DFT code (29 atoms): 705 s on 16 vCPUs (AMD EPYC)."]}